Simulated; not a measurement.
{"material": "amorphous SiO₂/largely crystalline HfO₂ with an oxide layer of 75% Sr and 25% Ti", "family": "dipole layers between amorphous silica and largely crystalline hafnia", "design": {"dopant": "Ti", "codopant": "Sr", "share": 75}, "added_cations_1e14_per_cm2": {"Sr": 5.44, "Ti": 1.81}, "method": "Learned potentials made this structure. NEP89 quenched the two films, and PET-MAD relaxed them, and then, with every mass set to 25 u, melted the middle of the stack at 5000 K, held it at 3200 K for 4.5 ps, cooled it to 1400 K in 9 ps and then to 100 K, and relaxed it. r²SCAN at 500 eV (PAW, Γ point, dipole correction) then relaxed it for up to 12 steps, towards 0.12 eV/Å. Atoms tagged 0 stayed where the potentials put them, and those tagged 2 moved as one body. The undoped stacks' and crystalline oxides' values were calculated beforehand in the DFT code, with the same PAW files. A threshold shift is the vacuum step of a blank, which is the same stack with a layer of HfO₂, less this stack's.", "check_against_measurements": "This method missed its check: for six elements, differences between mean shifts were 0.32 V off, where 0.25 was allowed and predicting no change gives 0.44. That supports a large change's direction, and not its size. The other quantities are unchecked. Measured with Sr alone, in other stacks: the most negative of five caps of unknown dose (Kirsch et al., Applied Physics Letters, 2008), whose shifts were 0.25 to 0.6 V in size (Sivasubramani et al., VLSI Symposium 2007). Measured with Ti alone, in other stacks: about +0.25 V for 1 nm of its oxide (Maeng et al., Applied Physics Letters 96, 082905, 2010).", "limits": "There is no silicon channel, gate metal or fixed charge, and the layer was put at the interface by hand. The potentials have no explicit long-range electrostatics. PET-MAD's energies favour large dipoles more than r²SCAN's do, so it probably exaggerates differences between layers. The slab's free faces can set its gap. The melt's height is fixed by an assumed volume for each oxide, which the added thickness mostly repeats.", "note": "This is one small glass. Its step scatters from glass to glass by 0.6 to 1.2 V, depending on the layer, so only the mean of many is a prediction. A state's shares are as the DFT code divides it among the atoms, and another division would give other shares.", "zero_of_the_shifts": "The blank only adds HfO₂ to HfO₂, which should shift nothing, yet its vacuum step lies 0.26 ± 0.05 V from that of the stack with no layer, for an unknown cause. So the zero of these shifts is unsure by about that much, and those from the blank were mostly more negative than the measured ones.", "threshold_shift_of_all_cells_V": {"mean": -0.927, "standard_error": 0.08, "cells": 128, "mean_from_the_stack_with_no_layer": -0.662}, "r2SCAN": {"vacuum_step_hafnia_less_silica_eV": -0.241, "slab_gap_eV": 3.212, "highest_filled_state_shares": {"O": 0.96, "Si": 0.0, "Hf": 0.04, "Sr": 0.0, "Ti": 0.0}, "lowest_empty_state_shares": {"O": 0.22, "Si": 0.01, "Hf": 0.05, "Sr": 0.01, "Ti": 0.72}, "threshold_shift_V": -1.399, "largest_force_left_eV_per_angstrom": 0.065, "dopants": {"Sr": {"effective_coordination_number": 5.56, "oxygen_bond_angstrom": 2.575, "share_of_its_oxygens_on_Si": 0.33, "share_of_its_oxygens_on_Hf": 0.73}, "Ti": {"effective_coordination_number": 4.18, "oxygen_bond_angstrom": 1.868, "share_of_its_oxygens_on_Si": 0.22, "share_of_its_oxygens_on_Hf": 0.78}}, "Si_O_Si_bridges": 44, "oxygens_on_one_Si": 8, "O_O_bonds": 0}, "HSE06_on_that_structure": {"vacuum_step_hafnia_less_silica_eV": -0.311, "slab_gap_eV": 4.47}, "structure_from_the_learned_potentials": {"cell_angstrom": [10.5, 10.5, 29.0], "elements": "O O Si O Si O Si O O O O Si O Si O O Si O O O O O O Si O O O O Si O O O Si Si Si O O Si O O Si O Si O O Si Si O O Si O Si Si O Si Si O O O O O O O O O O O Si O O Si Si O O Hf Hf O O O Hf Hf O O O O Hf Hf O Hf O Hf Hf O O O O O O O Hf Hf O O O O O O O O O Hf Hf O O O Hf Hf O O Hf O Hf O O O O Hf O Hf Hf O Hf Hf O O O O O Hf O Hf O O O O O O O Sr O Sr Ti O O Sr Ti Sr O Sr O O Sr", "tags": "000011001110110101010000001100001000010110110011101011110100011001001010111221221112122122212111212211112111122112121222212221112221122212121221111111111111111111", "positions_angstrom": [[2.664, 7.051, 7.445], [5.564, 3.476, 7.916], [6.219, 0.589, 6.946], [2.446, 10.055, 8.856], [3.801, 4.128, 11.759], [8.087, 0.198, 10.661], [6.163, 3.412, 6.416], [1.375, 8.033, 5.412], [7.387, 0.913, 15.597], [5.168, 8.088, 11.934], [2.051, 9.463, 12.476], [8.824, 4.387, 7.234], [6.507, 6.581, 10.088], [4.606, 2.3, 14.251], [7.292, 1.156, 8.058], [0.331, 5.43, 10.656], [5.41, 6.345, 5.922], [3.97, 7.155, 9.775], [6.736, 7.254, 5.613], [0.41, 9.9, 10.338], [0.376, 8.959, 7.664], [8.032, 5.595, 7.914], [9.531, 3.603, 8.474], [0.558, 3.048, 8.496], [3.46, 4.846, 8.495], [6.916, 9.828, 6.212], [5.668, 1.082, 10.156], [3.502, 1.848, 15.441], [0.179, 8.973, 6.065], [4.008, 6.889, 5.228], [3.392, 2.081, 8.516], [5.607, 4.732, 5.598], [0.768, 3.995, 11.207], [7.649, 8.38, 6.404], [3.836, 6.4, 8.372], [9.908, 4.815, 6.093], [5.872, 1.86, 5.949], [0.556, 9.406, 11.911], [5.21, 6.528, 7.521], [1.177, 7.622, 9.625], [8.352, 3.172, 11.942], [7.77, 8.082, 8.014], [5.09, 6.868, 10.911], [8.988, 7.05, 10.014], [9.162, 8.438, 5.766], [3.307, 0.58, 7.894], [7.757, 6.791, 8.993], [8.164, 1.771, 12.805], [10.027, 3.358, 11.987], [0.934, 4.253, 5.988], [2.185, 4.302, 11.949], [4.21, 3.451, 8.78], [7.18, 1.32, 9.775], [5.25, 0.931, 13.697], [1.103, 9.161, 9.074], [8.385, 0.252, 12.266], [0.987, 2.714, 5.366], [4.347, 3.488, 10.4], [1.383, 4.032, 7.517], [1.86, 5.415, 5.355], [4.829, 0.07, 7.642], [1.143, 2.999, 9.979], [7.796, 2.751, 10.427], [2.594, 0.757, 6.439], [7.766, 3.491, 6.434], [7.722, 4.431, 12.698], [0.278, 0.039, 5.559], [2.464, 6.873, 5.825], [7.38, 9.76, 13.143], [0.528, 1.597, 7.748], [0.013, 6.976, 10.548], [1.073, 1.298, 6.218], [5.599, 0.367, 17.505], [1.313, 5.384, 18.862], [9.619, 5.18, 19.482], [2.531, 8.677, 23.351], [1.06, 8.68, 21.957], [3.738, 2.004, 18.069], [9.031, 8.688, 21.75], [2.532, 1.675, 23.35], [7.699, 10.4, 17.394], [10.195, 10.37, 19.954], [5.09, 10.476, 20.175], [1.385, 10.428, 23.772], [9.324, 1.255, 17.55], [2.532, 5.173, 23.348], [10.448, 3.426, 22.235], [5.235, 3.424, 20.162], [7.785, 5.179, 23.335], [3.83, 6.926, 23.721], [5.194, 6.928, 22.245], [5.645, 1.672, 19.189], [3.828, 10.426, 23.726], [10.472, 3.448, 20.169], [9.501, 5.314, 17.437], [4.552, 9.487, 15.422], [9.031, 1.678, 21.753], [4.044, 7.69, 17.644], [1.063, 5.176, 21.952], [5.192, 10.427, 22.248], [6.244, 5.006, 19.122], [7.807, 6.368, 19.6], [1.563, 0.145, 16.76], [2.901, 9.808, 18.741], [3.777, 8.681, 21.765], [5.411, 6.795, 14.777], [10.145, 7.1, 20.077], [8.087, 3.73, 19.372], [1.204, 7.128, 16.341], [6.307, 8.678, 21.952], [5.196, 3.426, 22.245], [2.486, 6.049, 17.516], [6.127, 3.257, 17.768], [6.309, 1.676, 21.958], [6.533, 5.908, 17.287], [10.45, 6.928, 22.234], [4.671, 8.624, 19.456], [9.082, 6.931, 23.703], [6.639, 10.425, 23.77], [7.784, 8.679, 23.337], [9.035, 5.179, 21.75], [9.743, 7.068, 16.598], [1.384, 3.428, 23.772], [9.08, 10.43, 23.713], [3.781, 1.674, 21.764], [5.439, 3.389, 15.11], [8.474, 8.214, 19.729], [4.08, 3.065, 12.936], [7.786, 1.676, 23.341], [10.446, 10.43, 22.238], [3.829, 3.423, 23.721], [3.647, 0.153, 16.825], [9.307, 1.849, 19.511], [6.309, 5.179, 21.951], [6.64, 3.431, 23.766], [1.387, 6.925, 23.766], [7.125, 8.946, 15.935], [9.08, 3.429, 23.706], [5.762, 7.543, 16.493], [3.781, 5.173, 21.765], [4.324, 3.493, 16.852], [1.063, 1.678, 21.956], [6.641, 6.929, 23.765], [7.508, 0.861, 19.276], [1.118, 1.718, 18.843], [8.748, 6.586, 15.054], [4.158, 4.97, 18.263], [2.528, 4.424, 16.342], [0.923, 2.464, 16.555], [9.134, 8.713, 17.823], [7.601, 4.351, 15.676], [1.155, 10.486, 18.598], [6.626, 8.726, 18.699], [4.531, 5.604, 11.855], [7.492, 6.889, 13.052], [6.434, 10.263, 14.684], [4.283, 10.444, 11.496], [5.167, 6.825, 20.115], [3.415, 7.765, 13.806], [0.018, 7.806, 11.957], [9.896, 10.263, 12.656], [2.601, 3.588, 19.995]]}, "structure_after_r2SCAN": {"cell_angstrom": [10.5, 10.5, 29.0], "elements": "O O Si O Si O Si O O O O Si O Si O O Si O O O O O O Si O O O O Si O O O Si Si Si O O Si O O Si O Si O O Si Si O O Si O Si Si O Si Si O O O O O O O O O O O Si O O Si Si O O Hf Hf O O O Hf Hf O O O O Hf Hf O Hf O Hf Hf O O O O O O O Hf Hf O O O O O O O O O Hf Hf O O O Hf Hf O O Hf O Hf O O O O Hf O Hf Hf O Hf Hf O O O O O Hf O Hf O O O O O O O Sr O Sr Ti O O Sr Ti Sr O Sr O O Sr", "tags": "000011001110110101010000001100001000010110110011101011110100011001001010111221221112122122212111212211112111122112121222212221112221122212121221111111111111111111", "positions_angstrom": [[2.664, 7.051, 7.445], [5.564, 3.476, 7.916], [6.219, 0.589, 6.946], [2.446, 10.055, 8.856], [3.87, 4.062, 11.749], [8.296, 0.215, 10.524], [6.163, 3.412, 6.416], [1.375, 8.033, 5.412], [7.725, 0.715, 15.29], [5.244, 8.022, 11.93], [2.168, 9.354, 12.444], [8.824, 4.387, 7.234], [6.541, 6.539, 10.065], [4.93, 2.12, 14.01], [7.292, 1.156, 8.058], [0.36, 5.408, 10.7], [5.41, 6.345, 5.922], [4.004, 7.134, 9.783], [6.736, 7.254, 5.613], [0.47, 9.857, 10.34], [0.376, 8.959, 7.664], [8.032, 5.595, 7.914], [9.531, 3.603, 8.474], [0.558, 3.048, 8.496], [3.46, 4.846, 8.495], [6.916, 9.828, 6.212], [5.779, 1.013, 10.191], [3.918, 1.615, 15.245], [0.179, 8.973, 6.065], [4.008, 6.889, 5.228], [3.392, 2.081, 8.516], [5.607, 4.732, 5.598], [0.836, 3.971, 11.211], [7.649, 8.38, 6.404], [3.836, 6.4, 8.372], [9.908, 4.815, 6.093], [5.872, 1.86, 5.949], [0.67, 9.359, 11.906], [5.21, 6.528, 7.521], [1.199, 7.582, 9.592], [8.447, 3.11, 11.89], [7.77, 8.082, 8.014], [5.136, 6.814, 10.914], [9.024, 7.022, 9.998], [9.162, 8.438, 5.766], [3.307, 0.58, 7.894], [7.778, 6.787, 8.989], [8.282, 1.696, 12.719], [10.131, 3.28, 11.999], [0.934, 4.253, 5.988], [2.254, 4.24, 11.948], [4.21, 3.451, 8.78], [7.262, 1.298, 9.757], [5.545, 0.785, 13.386], [1.124, 9.13, 9.064], [8.565, 0.205, 12.135], [0.987, 2.714, 5.366], [4.405, 3.456, 10.375], [1.383, 4.032, 7.517], [1.86, 5.415, 5.355], [4.829, 0.07, 7.642], [1.179, 2.999, 9.958], [7.866, 2.74, 10.384], [2.594, 0.757, 6.439], [7.766, 3.491, 6.434], [7.851, 4.364, 12.659], [0.278, 0.039, 5.559], [2.464, 6.873, 5.825], [7.61, 9.585, 12.861], [0.528, 1.597, 7.748], [0.045, 6.952, 10.542], [1.073, 1.298, 6.218], [6.095, 0.099, 17.205], [1.855, 5.213, 18.549], [10.188, 4.956, 19.115], [3.103, 8.437, 22.977], [1.632, 8.44, 21.584], [4.283, 1.759, 17.846], [9.603, 8.448, 21.376], [3.105, 1.435, 22.977], [8.198, 10.156, 17.016], [10.702, 10.115, 19.571], [5.66, 10.23, 19.824], [1.957, 10.188, 23.398], [9.815, 0.996, 17.128], [3.104, 4.933, 22.975], [11.02, 3.186, 21.862], [5.809, 3.206, 19.806], [8.357, 4.939, 22.961], [4.402, 6.686, 23.347], [5.767, 6.688, 21.871], [6.204, 1.439, 18.873], [4.401, 10.186, 23.352], [11.039, 3.217, 19.794], [10.066, 5.113, 17.065], [4.947, 9.327, 15.151], [9.604, 1.438, 21.379], [4.514, 7.499, 17.358], [1.636, 4.936, 21.578], [5.765, 10.187, 21.874], [6.809, 4.783, 18.791], [8.374, 6.136, 19.238], [2.055, -0.191, 16.417], [3.382, 9.623, 18.487], [4.349, 8.441, 21.391], [5.725, 6.608, 14.587], [10.701, 6.887, 19.7], [8.663, 3.491, 18.969], [1.812, 6.874, 15.881], [6.879, 8.439, 21.578], [5.768, 3.187, 21.871], [3.02, 5.793, 17.181], [6.652, 3.012, 17.423], [6.881, 1.436, 21.585], [7.066, 5.666, 16.954], [11.022, 6.688, 21.86], [5.203, 8.39, 19.149], [9.654, 6.691, 23.329], [7.211, 10.186, 23.396], [8.356, 8.439, 22.963], [9.607, 4.94, 21.376], [10.322, 6.838, 16.197], [1.957, 3.188, 23.398], [9.652, 10.19, 23.34], [4.353, 1.434, 21.391], [5.841, 3.182, 14.805], [9.044, 7.989, 19.353], [4.156, 2.946, 12.864], [8.359, 1.436, 22.967], [11.019, 10.19, 21.864], [4.401, 3.183, 23.347], [4.12, -0.056, 16.618], [9.844, 1.64, 19.094], [6.881, 4.939, 21.577], [7.212, 3.191, 23.392], [1.959, 6.685, 23.392], [7.548, 8.721, 15.549], [9.652, 3.189, 23.332], [6.256, 7.315, 16.27], [4.353, 4.934, 21.391], [4.816, 3.246, 16.593], [1.635, 1.439, 21.582], [7.213, 6.69, 23.391], [8.064, 0.614, 18.897], [1.573, 1.492, 18.386], [9.26, 6.383, 14.706], [4.69, 4.763, 17.931], [2.992, 4.132, 16.08], [1.389, 2.103, 15.994], [9.662, 8.446, 17.411], [8.062, 4.09, 15.348], [1.636, 10.239, 18.256], [7.151, 8.459, 18.313], [4.579, 5.541, 11.832], [7.709, 6.858, 12.945], [6.706, 10.073, 14.434], [4.342, 10.282, 11.41], [5.744, 6.587, 19.753], [3.568, 7.63, 13.893], [0.046, 7.796, 11.935], [10.082, 10.315, 12.634], [3.123, 3.324, 19.626]]}, "run_times": ["melt and quench of 2 cells with the learned potential PET-MAD, 64 runs (162 atoms): 2,042 to 5,028 s each on 4 vCPUs (AMD EPYC, Intel Xeon).", "r²SCAN relaxation, 128 runs (162 atoms): 118 to 1,230 s each on 16 vCPUs (AMD EPYC, Intel Xeon).", "HSE06 single point, 4 runs (162 atoms): 370 to 527 s each on 16 vCPUs (AMD EPYC)."]}